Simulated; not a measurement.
{"formula": "RbYMgBr6", "space_group": "P-31c", "property": "Bader charges", "method": {"name": "r²SCAN+rVV10, with Bader's analysis of the density", "program": "our DFT code", "known_error": "In our tests on over 100 crystals, our DFT code's and VASP's mean charges of an element differed by 0.01 e in the median, and by about 0.3 e at most, in perchlorates, where our DFT code's match a calculation with all the electrons."}, "notes": ["A Bader charge is not an oxidation state: in a salt it's usually smaller, and in an alloy it also counts how the atoms share the space.", "Our own script averages the atoms' charges, and gives any maximum of the density on a bond between two like atoms of a non-metal or metalloid to those atoms.", "The remaining notes are on the crystal's structure and ground state.", "The gap of a halide in r²SCAN+rVV10 is typically 25 to 35% too narrow, by our tests."], "values": {"mean_charges_e": {"Rb": 0.87, "Y": 2.1, "Mg": 1.72, "Br": -0.78}, "mean_basin_volumes_Å3": {"Rb": 29.6, "Y": 14.7, "Mg": 6.0, "Br": 42.3}}, "structure": {"cell": {"a": 7.082, "c": 14.676}, "sites": [["Rb", "2b", 0, 0, 0], ["Y", "2c", "1/3", "2/3", 0.25], ["Mg", "2d", "2/3", "1/3", 0.25], ["Br", "12i", 0.0122, 0.3785, 0.6424]], "relaxed_in": "r²SCAN+rVV10", "starting_structure": "a calculated one from the Alexandria database"}, "ground_state": {"method": "r²SCAN+rVV10", "program": "our DFT code", "energy_above_hull_meV_per_atom": 27, "magnetic_order": "none"}, "notes_on_the_results": {"notes": ["The basins leave out 5% of the cell, where the density is under 0.001 electrons per bohr³."]}, "run_times": {"this_property": ["Our DFT code, r²SCAN+rVV10 single point with Bader charges (18 atoms, 75 k-points): 8 s on 16 vCPUs (AMD EPYC)."]}}